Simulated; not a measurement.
{"formula": "C28H24CoN4O10", "space_group": "P-1", "property": "Bader charges", "method": {"name": "r²SCAN+rVV10, with Bader's analysis of the density", "program": "our DFT code", "known_error": "In our tests on over 100 crystals, our DFT code's and VASP's mean charges of an element differed by 0.01 e in the median, and by about 0.3 e at most, in perchlorates, where our DFT code's match a calculation with all the electrons."}, "notes": ["Sites are numbered by element in the order of the structure's list, and are given only where an element's atoms differ by 0.05 e or more.", "A Bader charge is not an oxidation state: in a salt it's usually smaller, and in an alloy it also counts how the atoms share the space.", "Our own script averages the atoms' charges, and gives any maximum of the density on a bond between two like atoms of a non-metal or metalloid to those atoms.", "The remaining notes are on the crystal's structure and ground state.", "Without a U, the gap in r²SCAN+rVV10 of a compound with moments on an open d shell can be several times too narrow.", "r²SCAN+rVV10 can choose the wrong magnetic order, or give one to a crystal that really has none."], "structure": {"cell": {"a": 7.235, "b": 9.048, "c": 9.824, "alpha": 81.29, "beta": 81.98, "gamma": 77.67}, "sites": [["N", "2i", 0.1085, 0.6976, 0.1715], ["N", "2i", 0.3759, 0.3829, 0.8552], ["H", "2i", -0.0005, 0.3637, 0.3109], ["H", "2i", 0.08, 0.5113, 0.085], ["H", "2i", 0.0826, 0.7407, 0.5048], ["H", "2i", 0.0961, 0.1237, 0.179], ["H", "2i", 0.1573, 0.8692, 0.2684], ["H", "2i", 0.1741, 0.0215, 0.4384], ["H", "2i", 0.2349, 0.1756, 0.0476], ["H", "2i", 0.3364, 0.1814, 0.799], ["H", "2i", 0.4198, 0.5898, 0.8965], ["H", "2i", 0.4185, 0.2556, 0.5495], ["H", "2i", 0.4346, 0.0696, 0.2548], ["H", "2i", 0.5118, 0.6785, 0.6518], ["Co", "1a", 0, 0, 0], ["C", "2i", 0.0258, 0.5399, 0.4318], ["C", "2i", 0.0308, 0.4758, 0.3096], ["C", "2i", 0.0745, 0.6841, 0.4166], ["C", "2i", 0.0712, 0.5555, 0.1823], ["C", "2i", 0.1165, 0.7593, 0.2875], ["C", "2i", 0.1944, 0.9435, 0.7127], ["C", "2i", 0.3174, 0.011, 0.4648], ["C", "2i", 0.3538, 0.9707, 0.6029], ["C", "2i", 0.3777, 0.2895, 0.7588], ["C", "2i", 0.424, 0.5215, 0.8143], ["C", "2i", 0.4234, 0.3346, 0.6205], ["C", "2i", 0.4736, 0.5677, 0.6767], ["C", "2i", 0.4627, 0.04, 0.3623], ["C", "2i", 0.4741, 0.476, 0.5736], ["O", "2i", 0.0743, 0.8734, 0.6854], ["O", "2i", 0.1384, 0.7736, 0.0489], ["O", "2i", 0.1845, 0.0877, 0.0989], ["O", "2i", 0.1908, -0.0016, 0.8243], ["O", "2i", 0.3252, 0.3422, 0.9851]], "relaxed_in": "r²SCAN+rVV10", "starting_structure": "a measured one from the Crystallography Open Database"}, "values": {"mean_charges_e": {"N": -0.71, "H": 0.21, "Co": 1.45, "C": 0.23, "O": -1.01}, "charges_of_unlike_sites_e": {"H1": 0.12, "H2": 0.15, "H3": 0.13, "H4": 0.63, "H5": 0.15, "H6": 0.1, "H7": 0.64, "H8": 0.18, "H9": 0.16, "H10": 0.08, "H11": 0.1, "H12": 0.08, "C1": 0.01, "C2": 0.0, "C3": 0.0, "C4": 0.42, "C5": 0.42, "C6": 1.73, "C7": -0.06, "C8": -0.06, "C9": 0.4, "C10": 0.42, "C11": 0.0, "C12": 0.0, "C13": -0.06, "C14": 0.01, "O1": -1.28, "O2": -0.64, "O3": -1.26, "O4": -1.26, "O5": -0.64}, "mean_basin_volumes_Å3": {"N": 9.6, "H": 4.8, "Co": 9.2, "C": 9.8, "O": 16.3}}, "ground_state": {"method": "r²SCAN+rVV10", "program": "our DFT code", "energy_above_hull_meV_per_atom": 295, "magnetic_order": "antiferromagnetic"}, "notes_on_the_results": {"notes": ["The basins leave out 3% of the cell, where the density is under 0.001 electrons per bohr³."]}, "run_times": {"this_property": ["Our DFT code, r²SCAN+rVV10 single point with Bader charges (134 atoms, 36 k-points, spin-polarised): 12 min on 16 vCPUs (AMD EPYC)."]}}